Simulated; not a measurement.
{"what": "The passage of one K atom through monolayer 1T-ZrS₂ with no defect.", "series": ["Metals through monolayer 1T-ZrS₂ with no defect (the metal changes)", "K through openings in monolayer 1T-ZrS₂ (the opening changes)", "K through sheets with no defect (the sheet changes)"], "method": "Plane-wave PAW DFT in our DFT code, with a smooth cutoff about 330 eV, Gaussian smearing of 0.01 eV, a dipole correction and a search for lower electronic states at each minimum and top. Structures, and every value that names no other method, are from r²SCAN+rVV10 on Γ alone, at its own lattice constant. The values of HSE06+rVV10, rev-vdW-DF2, RPBE are single points at those structures, and not their own minima or saddles. HSE06's rVV10 has our DFT code's own fitted damping. RPBE has no dispersion. Each value under energies includes the change that r²SCAN+rVV10 gave on a Γ-centred 3×3 k-mesh. The periodic cell is neutral, with one guest, and the sheet free-standing, with no substrate, metal film or field. Energies are static, with no zero-point or thermal terms, and with collinear spin and no spin–orbit coupling.", "search": "The learned potential PET-MAD-S 1.6 proposed the structures: it dropped the atom on up to ten spots of each face (or of one, where they're alike) and put it at 16 random places in the sheet, all within 2.4 Å of the cell's middle, and relaxed 2 ways through, of which 1 had its minima relaxed in DFT. The minima and tops given here were then relaxed in r²SCAN+rVV10, with every atom free and the cell fixed, the tops by a climbing elastic band. The atom was also dropped on any of the usual sites that those lacked in r²SCAN+rVV10 itself. The path is the lowest over all those hops, which may be joined through copies by symmetry. Hops that looked far lower than the highest weren't climbed. No path was tried on which the atom stays behind in place of one of the sheet's, so a lower route may exist. The landings and the path were chosen on the coarser k-mesh. In choosing the deepest minimum, one more within 0.15 eV of the lowest was also compared on the finer one.", "lab_check": "The barriers are unchecked, as we found no measured one for a metal's passage through a known opening. Against related measurements, mostly on supported sheets or bulk crystals, r²SCAN+rVV10 missed two of our marks. Taking a top under the free atom's energy plus 0.3 eV as passable, it gave 4 of 5 reported outcomes (3 of them inferred with DFT's help), but not the only one that was blocked, Au at bilayer silica. For K on graphene it gave a binding 46% (0.46 eV) stronger, and a height just over 7% lower, than those on graphite, against marks of 25% and 7%. It met our marks on 6 bond lengths in graphene's holes (1.2% off on average; 4 are EXAFS fits of N-doped carbon powders) and on adatoms' sites and magnetism (5 of 6 right, but not Co's site).", "known_errors": "The search can miss a lower path or minimum. A second one, with other random starts and twice the effort, moved 5 of 58 random cases' barriers by over 0.1 eV: one down by 0.4 eV (53%), and four up by 8 to 14%. Another learned potential led DFT to a barrier over 0.1 eV lower in 2 of 27 (by 4 to 5%), and to such a deeper minimum in 1 of 28 (by 7% of its binding). Cells about twice as large moved 10 barriers by 0.05 eV on average (1.5% of their mean, but 45% of the smallest), and their binding energies by up to 7%, though the cases that depend most on the k-mesh weren't among them. In 4 cases VASP, on the same structures, differed by up to 0.02 eV in the barrier (at most 8%) and up to 0.13 eV in the binding energy (29% of that one).", "definitions": "A minimum counts if the guest has pulled none of the sheet's atoms from its place, or else only where no other was found. A landing is the lowest such one that an atom dropped from that side relaxed into, which can lie within the sheet, or at which the proposed paths stopped at over 1.9 Å from the middle on that side, if the way from there has the same top. A barrier is the path's top over that landing, so it leaves out the energy to get away again afterwards. The binding energy is the free atom's and the empty sheet's, less that of the deepest minimum that counts, which needn't lie on the path. A height is over the sheet's middle plane, as that lies about the atom. The solid metal is bcc K.", "doubts": ["Some of these results are doubtful; see the notes after them."], "empty_sheet": {"cell": "Zr16S32", "unstrained_lattice_constant_A": 3.678, "faces_are_alike": true, "widest_straight_channel_radius_to_the_nuclei_A": 1.21, "cell_moment_muB": {"r²SCAN+rVV10": 0.0, "HSE06+rVV10": 0.0, "rev-vdW-DF2": 0.0, "RPBE": 0.0}, "highest_filled_and_lowest_empty_level_from_the_upper_vacuum_eV": {"r²SCAN+rVV10": [-6.78, -5.27], "HSE06+rVV10": [-7.12, -5.12]}}, "free_atom_moment_muB": {"r²SCAN+rVV10": 1.0, "HSE06+rVV10": 1.0, "rev-vdW-DF2": 1.0, "RPBE": 1.0}, "energies": {"barrier_from_above_eV": {"r²SCAN+rVV10": 6.33, "HSE06+rVV10": 6.39, "rev-vdW-DF2": 5.8, "RPBE": 5.56}, "binding_energy_eV": {"r²SCAN+rVV10": 3.01, "HSE06+rVV10": 2.84, "rev-vdW-DF2": 2.83, "RPBE": 2.54}, "top_over_the_free_atom_eV": {"r²SCAN+rVV10": 3.32, "HSE06+rVV10": 3.55, "rev-vdW-DF2": 2.97, "RPBE": 3.02}, "deepest_minimum_over_the_solid_metal_eV": {"r²SCAN+rVV10": -2.09}, "top_over_the_solid_metal_eV": {"r²SCAN+rVV10": 4.24}}, "agreement": {"barrier_from_above": "The 4 functionals span 0.83 eV (13% of r²SCAN+rVV10's value), and agree on the sign.", "binding_energy": "The 4 functionals span 0.47 eV (16% of r²SCAN+rVV10's value), and agree on the sign.", "top_over_the_free_atom": "The 4 functionals span 0.58 eV (17% of r²SCAN+rVV10's value), and agree on the sign."}, "rates": {"about": "log₁₀ of the passages a second of an atom at the upper landing, by Arrhenius's law with an assumed, and not calculated, attempt frequency of 10¹³ per second. It leaves out getting away on the far side, and the atom's leaving by easier ways.", "at_100_C": {"r²SCAN+rVV10": -72.5, "HSE06+rVV10": -73.3, "rev-vdW-DF2": -65.3, "RPBE": -62.1, "spread_in_decades": 11.2}, "at_400_C": {"r²SCAN+rVV10": -34.4, "HSE06+rVV10": -34.8, "rev-vdW-DF2": -30.4, "RPBE": -28.6, "spread_in_decades": 6.2}}, "landing_from_above": {"height_A": 3.71, "nearest_neighbours_A": {"S": [3.08, 3.08, 3.08]}, "guest_hirshfeld_moment_muB": 0.0, "guest_bader_charge_e": 0.9, "largest_move_of_a_sheet_atom_A": 0.1, "cell_moment_muB": {"r²SCAN+rVV10": 1.0, "HSE06+rVV10": 1.0, "rev-vdW-DF2": 1.0, "RPBE": 1.0}, "about_the_moments": "On the finer k-mesh r²SCAN+rVV10 gives the cell 0.33 μB, so these moments, and the splitting of any levels, come partly from the coarser one.", "highest_filled_and_lowest_empty_level_from_the_upper_vacuum_eV": {"r²SCAN+rVV10": [-4.18, -4.1], "HSE06+rVV10": [-4.2, -3.96]}}, "top_of_the_path": {"height_A": 0.43, "nearest_neighbours_A": {"Zr": [2.73, 3.2, 3.21, 3.94, 3.95], "S": [2.75, 3.03, 3.04, 3.05, 3.19, 3.19]}, "guest_hirshfeld_moment_muB": 0.0, "guest_bader_charge_e": 0.74, "sheet_bonds_opened": ["S–Zr from 2.57 to 5.30 Å", "S–Zr from 2.57 to 4.89 Å", "S–Zr from 2.57 to 4.88 Å"], "largest_move_of_a_sheet_atom_A": 1.83, "cell_moment_muB": {"r²SCAN+rVV10": 1.0, "HSE06+rVV10": 1.0, "rev-vdW-DF2": 1.0, "RPBE": 1.0}, "highest_filled_and_lowest_empty_level_from_the_upper_vacuum_eV": {"r²SCAN+rVV10": [-5.3, -5.16], "HSE06+rVV10": [-5.36, -5.0]}, "energy_of_bending_the_sheet_alone_eV": 4.34}, "path": {"about": "From above to below, in r²SCAN+rVV10, without the finer mesh. Energies count from the landing from above, and the images' include the smearing's entropy.", "steps": [{"minimum_eV": 0.0, "height_A": 3.71, "nearest_neighbours_A": {"S": [3.08, 3.08, 3.08]}}, {"hop": "climbed", "top_eV": 5.86, "images_height_A": [3.71, 3.86, 3.53, 0.43, -1.85, -3.59, -3.94, -3.81, -3.71], "images_eV": [0.0, 1.3, 3.49, 5.86, 5.32, 3.09, 1.05, 0.07, 0.0], "images_cell_moment_muB": [1.0, 1.0, 1.0, 1.0, 1.0, 1.0, 1.0, 1.0, 1.0]}, {"minimum_eV": 0.0, "height_A": -3.71, "nearest_neighbours_A": {"S": [3.08, 3.08, 3.08]}}]}, "structures": {"about": "Cartesian positions in Å, from r²SCAN+rVV10, of the guest and of 24 of the sheet's atoms about its way.", "cell": [[14.714, 0.0, 0.0], [-7.357, 12.742, 0.0], [0.0, 0.0, 17.0]], "empty": ["Zr -0.92 1.59 0.00", "S 0.92 0.53 1.44", "S -0.92 -0.53 -1.44", "Zr -2.76 4.78 0.00", "S -0.92 3.72 1.44", "S -2.76 2.65 -1.44", "Zr 0.92 -1.59 0.00", "S 2.76 -2.65 1.44", "S 0.92 -3.72 -1.44", "Zr 2.76 1.59 0.00", "S 4.60 0.53 1.44", "S 2.76 -0.53 -1.44", "Zr 0.92 4.78 0.00", "S 2.76 3.72 1.44", "S 0.92 2.65 -1.44", "Zr 4.60 -1.59 0.00", "S -4.60 -2.65 1.44", "Zr -4.60 1.59 0.00", "S -2.76 0.53 1.44", "S -4.60 -0.53 -1.44", "Zr -0.92 -4.78 0.00", "Zr -2.76 -1.59 0.00", "S -0.92 -2.65 1.44", "S -2.76 -3.72 -1.44"], "landing_from_above": ["K -0.92 -0.53 3.66", "Zr -0.92 1.61 -0.09", "S 0.91 0.52 1.41", "S -0.91 -0.52 -1.49", "Zr -2.76 4.78 0.01", "S -0.92 3.68 1.43", "S -2.78 2.67 -1.45", "Zr 0.94 -1.60 -0.09", "S 2.73 -2.64 1.43", "S 0.92 -3.74 -1.45", "Zr 2.78 1.60 -0.02", "S 4.58 0.53 1.47", "S 2.78 -0.51 -1.47", "Zr 0.92 4.78 0.01", "S 2.74 3.70 1.47", "S 0.94 2.67 -1.46", "Zr 4.61 -1.60 0.01", "S -4.57 -2.64 1.43", "Zr -4.63 1.61 -0.01", "S -2.75 0.52 1.42", "S -4.62 -0.51 -1.47", "Zr -0.92 -4.81 -0.01", "Zr -2.78 -1.61 -0.10", "S -0.92 -2.64 1.42", "S -2.76 -3.74 -1.46"], "top_of_the_path": ["K -0.91 -0.07 0.46", "Zr -0.92 2.39 1.64", "S 1.01 1.07 2.51", "S -0.92 -0.98 -2.45", "Zr -2.80 4.95 0.27", "S -0.92 4.66 2.23", "S -2.44 2.56 -0.51", "Zr 0.90 -2.10 -1.22", "S 2.39 -2.71 0.88", "S 1.07 -4.25 -2.25", "Zr 2.62 1.65 0.72", "S 4.63 0.32 1.64", "S 2.59 -0.21 -1.24", "Zr 0.96 4.95 0.27", "S 2.88 3.97 1.74", "S 0.61 2.56 -0.51", "Zr 4.51 -1.55 -0.08", "S -4.23 -2.71 0.88", "Zr -4.46 1.65 0.72", "S -2.85 1.06 2.50", "S -4.43 -0.21 -1.25", "Zr -0.92 -5.17 -0.69", "Zr -2.75 -2.09 -1.22", "S -0.92 -2.82 0.40", "S -2.91 -4.25 -2.25"]}, "notes_on_the_results": {"doubts": ["The finer k-mesh moved r²SCAN+rVV10's barrier from 5.86 to 6.33 eV, so it probably depends on the cell's size too. On that mesh the guest leaves a band partly filled, which at this coverage costs an energy that a lone atom wouldn't pay."]}, "run_times": ["relaxation with r²SCAN+rVV10 in our DFT code (3 atoms): 7 s on 8 vCPUs (AMD EPYC).", "starting structures, relaxed by the learned potential PET-MAD-S 1.6 (48 atoms): 31 s on 4 vCPUs (AMD EPYC).", "r²SCAN+rVV10 relaxations in our DFT code, with searches for lower electronic states, 6 runs (48 to 49 atoms): 28 to 166 s each on 16 vCPUs (AMD EPYC, Intel Xeon).", "a search for resting places and paths, by the learned potential PET-MAD-S 1.6 (49 atoms): 294 s on 8 vCPUs (Intel Xeon).", "r²SCAN+rVV10 climbing elastic band in our DFT code, with a search for lower electronic states at its top (49 atoms): 388 s on 16 vCPUs (AMD EPYC).", "single points in our DFT code, with searches for lower electronic states, by r²SCAN+rVV10, rev-vdW-DF2, RPBE, 5 runs (1 to 49 atoms): 65 to 936 s each on 16 vCPUs (AMD EPYC, AMD EPYC 9755, Intel Xeon).", "HSE06+rVV10 single point in our DFT code, started from r²SCAN+rVV10's, with searches for lower electronic states, 2 runs (49 atoms): 505 to 1,120 s each on 16 vCPUs (Intel Xeon).", "single points in our DFT code, with searches for lower electronic states, by r²SCAN+rVV10 (48 atoms): 61 s on 16 vCPUs (Intel Xeon).", "HSE06+rVV10 single point in our DFT code, started from r²SCAN+rVV10's, with searches for lower electronic states, 2 runs (1 to 48 atoms): 12 to 26 s each on one H200.", "r²SCAN+rVV10 relaxation of the solid metal in our DFT code (1 atoms): 13 s on 8 vCPUs (AMD EPYC)."]}